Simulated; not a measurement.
{"formula": "Li2CoCl4", "space_group": "P2/m", "property": "phonon spectrum", "method": {"name": "harmonic phonons by finite displacements in r²SCAN+U", "program": "The DFT code for the forces and phonopy 4.13 for the interpolation, with our own scripts for the force constants and sums", "known_error": "In our tests of r²SCAN on magnetic insulators, mostly with a U, the highest optical frequency at Γ, without any longitudinal shift, was typically 1% from the measured one and at worst 35% (17 crystals), and the entropy, which lacks the spins' part, up to 22% too low (4)."}, "notes": ["The force constants are from frozen waves at 8 distinct wavevectors, on a superlattice that is at least 7 Å across.", "The LO–TO splitting is from Born charges and ε∞ found by perturbation theory with PBEsol+U, on the crystal as relaxed in PBEsol+U, with a U of 3.32 eV on Co, so the longitudinal modes and the highest frequency are less sure than the rest.", "The optical frequencies at Γ are without the shift of the longitudinal modes.", "On a superlattice under 10 Å across the displacements may be off by 5% or more, since it has few of the long waves on which they rest.", "The sums over the modes are given whether or not the crystal survives to each temperature, and leave out anharmonicity, thermal expansion and the spins' part.", "An instability between the calculated wavevectors could be missed, as could a weak one to a uniform strain.", "The Debye temperature is that of a Debye spectrum with the same mean frequency, and can lie far from the usual one, which rests on the sound waves.", "The dispersion's lines are in the reciprocal axes of the conventional cell, and run from Γ up to the wave that doubles the primitive cell. A point with * is interpolated, which is least sure for the lowest branches, and can make a real mode imaginary. At ζ = 0 the longitudinal modes have their shift for that direction. On a superlattice under 10 Å across, a low mode with * can be off by half or more, as one was in our test of HfVGe.", "Wavevectors q are in the reciprocal axes of the conventional cell.", "The remaining notes are on the crystal's structure and ground state.", "In our tests on five chlorides and bromides, the gap in r²SCAN with a U was up to 1.5 eV too narrow.", "r²SCAN+U can choose the wrong magnetic order, or give one to a crystal that really has none.", "With a U, an order of the d orbitals can distort a crystal far more than it really does."], "caution": "Some of these results are doubtful; see the notes after them.", "values": {"has_imaginary_modes": false, "highest_frequency_cm-1": 363, "optical_frequencies_at_gamma_cm-1": [104, 116, 123, 126, 141, 160, 164, 188, 202, 203, 205, 213, 213, 214, 227, 245, 302, 355], "highest_longitudinal_frequency_at_gamma_cm-1": 363, "frequencies_at_zone_boundary_cm-1": {"q = (0, 0, 1/2)": [43, 47, 80, 99, 109, 133, 145, 148, 165, 174, 186, 191, 202, 205, 210, 221, 231, 241, 278, 333, 351], "q = (1/2, 0, 0)": [43, 47, 80, 100, 111, 132, 143, 146, 161, 169, 185, 203, 206, 209, 211, 222, 225, 241, 284, 328, 348], "q = (1/2, 0, 1/2)": [64, 64, 72, 86, 100, 139, 141, 160, 164, 178, 190, 200, 202, 207, 209, 226, 233, 235, 250, 296, 362], "q = (1/2, 1/2, 0)": [92, 117, 118, 131, 144, 153, 159, 164, 164, 171, 196, 203, 205, 218, 225, 226, 240, 250, 268, 280, 294], "q = (0, 1/2, 0)": [94, 116, 125, 131, 146, 149, 162, 165, 171, 185, 188, 192, 209, 215, 226, 228, 235, 238, 252, 254, 343], "q = (1/2, 1/2, 1/2)": [95, 108, 120, 120, 122, 136, 148, 162, 163, 169, 183, 210, 218, 219, 222, 226, 231, 231, 246, 302, 357], "q = (0, 1/2, 1/2)": [100, 108, 122, 138, 144, 151, 152, 158, 164, 176, 196, 201, 211, 218, 222, 229, 240, 244, 270, 283, 292]}, "dispersion_cm-1": {"(ζ, 0, 0)": {"ζ = 0": [0, 0, 0, 104, 116, 123, 126, 141, 161, 164, 188, 203, 205, 213, 213, 214, 227, 245, 300, 325, 358], "ζ = 1/8*": [16, 17, 29, 104, 119, 121, 127, 142, 156, 170, 191, 203, 205, 210, 213, 215, 226, 245, 300, 325, 356], "ζ = 1/4*": [30, 32, 55, 103, 117, 129, 130, 142, 154, 172, 201, 203, 203, 205, 212, 215, 224, 243, 297, 326, 352], "ζ = 3/8*": [40, 43, 73, 101, 113, 131, 140, 143, 158, 171, 192, 203, 206, 210, 210, 220, 222, 241, 289, 327, 349], "ζ = 1/2": [43, 47, 80, 100, 111, 132, 143, 146, 161, 169, 185, 203, 206, 209, 211, 222, 225, 241, 284, 328, 348]}, "(0, ζ, 0)": {"ζ = 0": [0, 0, 0, 104, 116, 123, 126, 141, 160, 164, 188, 202, 205, 213, 213, 214, 227, 245, 302, 327, 355], "ζ = 1/8*": [22, 35, 60, 106, 120, 130, 141, 151, 162, 162, 187, 201, 209, 210, 214, 222, 225, 244, 295, 329, 340], "ζ = 1/4*": [51, 69, 109, 112, 132, 136, 157, 161, 173, 177, 190, 200, 202, 213, 217, 218, 234, 243, 276, 301, 334], "ζ = 3/8*": [79, 98, 122, 133, 140, 150, 154, 160, 184, 186, 192, 201, 202, 209, 220, 225, 234, 251, 256, 260, 340], "ζ = 1/2": [94, 116, 125, 131, 146, 149, 162, 165, 171, 185, 188, 192, 209, 215, 226, 228, 235, 238, 252, 254, 343]}, "(0, 0, ζ)": {"ζ = 0": [0, 0, 0, 105, 116, 123, 126, 141, 160, 164, 190, 203, 203, 205, 213, 213, 227, 245, 300, 331, 358], "ζ = 1/8*": [16, 17, 30, 104, 120, 120, 128, 142, 158, 169, 190, 203, 205, 205, 210, 213, 226, 244, 299, 331, 356], "ζ = 1/4*": [30, 32, 55, 102, 115, 130, 130, 143, 158, 175, 190, 203, 203, 205, 212, 212, 224, 242, 295, 331, 353], "ζ = 3/8*": [40, 43, 74, 100, 111, 132, 141, 144, 162, 176, 189, 194, 203, 205, 211, 222, 224, 241, 285, 333, 351], "ζ = 1/2": [43, 47, 80, 99, 109, 133, 145, 148, 165, 174, 186, 191, 202, 205, 210, 221, 231, 241, 278, 333, 351]}}, "density_of_states": {"bin_width_cm-1": 20, "percent_of_modes": [0, 1, 2, 4, 5, 5, 9, 11, 10, 8, 16, 12, 5, 3, 3, 3, 3, 1, 0]}, "mean_frequency_cm-1": 186, "mean_frequency_by_element_cm-1": {"Li": 235, "Co": 157, "Cl": 169}, "debye_temperature_of_the_mean_frequency_K": 357, "widest_gap_cm-1": 0, "zero_point_energy_meV_per_atom": 34.6, "vibrational_free_energy_meV_per_atom": {"50 K": 34, "100 K": 31, "200 K": 15, "298 K": -12, "600 K": -137, "1000 K": -362}, "vibrational_entropy_J_per_K_mol_atoms": {"50 K": 2.4, "100 K": 9.1, "200 K": 21.7, "298 K": 30.7, "600 K": 47.4, "1000 K": 60.0}, "isochoric_heat_capacity_J_per_K_mol_atoms": {"50 K": 5.4, "100 K": 14.4, "200 K": 21.3, "298 K": 23.2, "600 K": 24.5, "1000 K": 24.8}, "isochoric_specific_heat_at_298_K_J_per_g_K": 0.755, "mean_on_site_force_constant_N_per_m": {"Li": 24, "Co": 106, "Cl": 66}, "rms_displacement_along_one_axis_at_298_K_Å": {"Li": 0.169, "Co": 0.115, "Cl": 0.119}, "rms_displacement_along_one_axis_at_0_K_Å": {"Li": 0.106, "Co": 0.05, "Cl": 0.058}, "rms_displacement_by_axis_at_298_K_Å": {"Li": {"a": 0.175, "b": 0.16, "c": 0.175}, "Co": {"a": 0.122, "b": 0.1, "c": 0.114}, "Cl": {"a": 0.12, "b": 0.115, "c": 0.119}}}, "structure": {"cell": {"a": 6.261, "b": 3.597, "c": 6.296, "beta": 109.55}, "sites": [["Li", "1a", 0, 0, 0], ["Li", "1g", 0.5, 0, 0.5], ["Co", "1e", 0.5, 0.5, 0], ["Cl", "2m", 0.2692, 0, 0.7669], ["Cl", "2n", 0.2608, 0.5, 0.2391]], "relaxed_in": "r²SCAN+U (U = 2.3 eV on Co)", "starting_structure": "a calculated one from the Materials Project"}, "ground_state": {"method": "r²SCAN+U", "program": "dft", "energy_above_hull_meV_per_atom": 0, "magnetic_order": "antiferromagnetic"}, "notes_on_the_results": {"notes": ["The zone's boundary is listed only where a wave doubles the cell. The softest mode there has 57% of its kinetic energy on Cl and 41% on Co, and moves the atoms mostly along a. Co moves furthest.", "The spectrum has no gap wider than 6 cm⁻¹.", "The forces are those of its calculated antiferromagnetic order at 0 K.", "Its d or f orbitals are ordered, and how its modes split depends on which of their states the search found.", "The remaining notes are on the crystal's structure and ground state.", "The crystal's structure is within 0.1 Å of space group Cmmm.", "The crystal's relaxation began in space group Cmmm with 7 atoms in the primitive cell, and didn't keep that symmetry."]}, "run_times": {"this_property": ["r²SCAN+U single point (14 atoms, 64 k-points, spin-polarised): 30 s on 4 vCPUs (AMD EPYC).", "r²SCAN+U single point, 71 runs (spin-polarised): from 11 s (14 atoms, 64 k-points) to 30 s (28 atoms, 32 k-points) on 16 vCPUs (AMD EPYC), summing to 25 min.", "PBEsol+U single point, 4 runs (14 atoms, spin-polarised): from 7 s (24 k-points, light settings) to 15 s (40 k-points) on 4 vCPUs (AMD EPYC), summing to 40 s.", "PBEsol+U search for the lowest filling of the orbitals, 2 runs (14 atoms, 8 k-points, spin-polarised, light settings): 5 to 31 s each on 4 vCPUs (AMD EPYC).", "PBEsol+U relaxation, 2 runs (14 atoms, spin-polarised): 10 s (40 k-points, 6 steps) and 12 s (144 k-points, 2 steps) on 16 vCPUs (AMD EPYC).", "PBEsol+U single point with band energies, 2 runs (14 atoms, 144 k-points, spin-polarised): 9 s (bands at 26 k-points) and 15 s (bands at 82 k-points) on 16 vCPUs (AMD EPYC).", "PBEsol+U DFPT permittivity and Born charges with their ground state (14 atoms, 60 k-points, further k-points of its own for the field's response, spin-polarised): 60 s on 16 vCPUs (AMD EPYC).", "phonopy, phonon spectrum and thermal properties from given force constants (7 atoms): 2 s on 4 vCPUs (AMD EPYC).", "phonopy, phonon density of states from given force constants (7 atoms): 1 s on 4 vCPUs (AMD EPYC).", "phonopy, phonon dispersion from given force constants (7 atoms): 2 s on 4 vCPUs (AMD EPYC).", "Together these used 7.2 vCPU-hours."]}}